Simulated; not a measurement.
{"material": "GaN with Sr on 4.17% of the cation sites and Zr on 4.17% of the cation sites, stress-free", "series": ["GaN with 2 X on cation sites and 2 Zr on cation sites, in a cell of 48 formula units, stress-free: the element X changes", "GaN with 2 Sr on cation sites and 2 X on cation sites, in a cell of 48 formula units, stress-free: the element X changes", "GaN with n Sr on cation sites and n Zr on cation sites, in a cell of 48 formula units, stress-free: the number n changes"], "method": "Plane-wave PAW DFT in our DFT code, with static nuclei, in a neutral periodic cell of 48 formula units, Ga44Sr2Zr2N48. Structures were searched with the learned potential PET-MAD, which also proposed the steps, and relaxed on r²SCAN+rVV10's forces at the k-point (¼, ¼, ¼). Values in r²SCAN, PBEsol and LDA are each relaxed again in that functional, on its own lattice, and HSE06's are single points on the r²SCAN+rVV10 structures. Energies, gaps and charges are taken on four k-points that include Γ, after a search for lower electronic states, which also tries spin in the main method, and in the others if the gap is narrow. A gap is between the last filled and the first empty level there, a defect's included. The smooth cutoff is centred at 570 eV, or 510 eV in HSE06. The cell's size and c/a are free, and it keeps its hexagonal or cubic shape. The cations are in one fixed quasi-random arrangement. Coordinations are Hoppe's effective ones, with their weighted bond lengths. The layered structure is the wurtzite's own cell, relaxed with each column's mean buckling held at zero, so it needn't be a minimum. Rock salt and zinc blende have a quasi-random arrangement of their own. Two cells' levels are lined up by the mean electrostatic potential at their N atoms. There is no vibrational, surface or interface energy.", "known_errors": ["The checks against measurements give mean differences, for r²SCAN+rVV10 unless another method is named. Our marks were set beforehand. A value's is in brackets, and changes between compositions or stresses have to be within 50% of their size, with 80% going the right way.", "The lattice constant a, against AlScN and GaScN films: 0.8% off on 13 values (mark 1%); the changes are 31% off; 9 of 9 go the right way. This met our marks.", "The ratio c/a, against AlScN, AlBN, GaScN and ZnMgO films: 0.9% off on 20 values (mark 1.5%); the changes are 33% off; 12 of 12 go the right way. This met our marks.", "The HSE06 gap, against AlScN, AlBN, AlYN and ZnMgO films: 12% off on 13 values (mark 10%); the changes are 39% off; 7 of 8 go the right way. This missed our marks.", "The dopant's share past which rock salt is lower than wurtzite, against where it first appears in films: 33% off on 4 values (mark 25%). This missed our marks. It's 49% against 35 to 40% in AlScN, 37% against 58% in ZnMgO, and 19% against 30% in AlCrN.", "Other dopants weren't checked, nor the effects of vacancies or strain.", "VASP's r²SCAN+rVV10 differs by 1% on 7 energies (of 339 meV per formula unit on average).", "In undoped crystals, on 33 energies (of 350 meV per formula unit on average), the differences from the RPA are 3% for r²SCAN+rVV10, 5% for r²SCAN, 9% for PBEsol, 6% for LDA and 4% for HSE06.", "A doped cell's stress-free phases are searched twice, the second time harder. So a lower form may remain.", "Another quasi-random arrangement of the dopants changed 36 energies between phases by 5% on average, and 27 meV per formula unit at most."], "energy_over_the_wurtzite_phase_meV_per_formula_unit": {"layered hexagonal (held flat)": {"r²SCAN+rVV10": 428.3, "r²SCAN": 434.1, "PBEsol": 403.0, "LDA": 418.3, "HSE06": 429.8, "methods_agree_on_the_sign": "yes"}, "rock salt": {"r²SCAN+rVV10": 762.2, "r²SCAN": 815.9, "PBEsol": 722.0, "LDA": 736.5, "HSE06": 826.5, "methods_agree_on_the_sign": "yes"}, "zinc blende": {"r²SCAN+rVV10": 37.8, "r²SCAN": 37.9, "PBEsol": 34.0, "LDA": 33.7, "HSE06": 42.9, "methods_agree_on_the_sign": "yes"}}, "lowest_of_these": {"r²SCAN+rVV10": "wurtzite", "r²SCAN": "wurtzite", "PBEsol": "wurtzite", "LDA": "wurtzite", "HSE06": "wurtzite"}, "changes": {"from": "GaN, stress-free", "the layered hexagonal (held flat) phase's energy over the wurtzite phase's, in meV per formula unit": {"r²SCAN+rVV10": -61.9, "r²SCAN": -61.3, "PBEsol": -65.1, "LDA": -68.7, "HSE06": -59.9, "methods_agree_on_the_sign": "yes"}, "the rock salt phase's energy over the wurtzite phase's, in meV per formula unit": {"r²SCAN+rVV10": -129.1, "r²SCAN": -131.2, "PBEsol": -138.5, "LDA": -144.1, "HSE06": -128.6, "methods_agree_on_the_sign": "yes"}, "the zinc blende phase's energy over the wurtzite phase's, in meV per formula unit": {"r²SCAN+rVV10": 24.1, "r²SCAN": 23.9, "PBEsol": 22.4, "LDA": 22.9, "HSE06": 24.0, "methods_agree_on_the_sign": "yes"}, "the wurtzite phase's gap, in eV": {"r²SCAN+rVV10": -0.39, "r²SCAN": -0.39, "PBEsol": -0.37, "LDA": -0.4, "HSE06": -0.35, "methods_agree_on_the_sign": "yes"}, "the wurtzite phase's last filled and first empty levels, in eV": {"HSE06": [0.11, -0.25]}}, "phases": {"wurtzite": {"search": "PET-MAD relaxed 51 starts, of which 51 kept this phase, and r²SCAN+rVV10 refined 2.", "r²SCAN+rVV10": {"a_A": 3.229, "c_A": 5.217, "c_over_a": 1.616, "mean_u": 0.3787, "least_and_most_buckling_of_a_column_A": [0.41, 0.71], "volume_per_cation_site_A3": 23.55, "by_element": {"Ga": {"coordination": 4.0, "bond_A": 1.952, "bader_charge_e": 1.66}, "Sr": {"coordination": 4.0, "bond_A": 2.368, "bader_charge_e": 1.44}, "Zr": {"coordination": 4.0, "bond_A": 2.062, "bader_charge_e": 2.31}, "N": {"coordination": 3.8, "bond_A": 1.957, "bader_charge_e": -1.67}}}, "r²SCAN": {"a_A": 3.236, "c_A": 5.229}, "PBEsol": {"a_A": 3.233, "c_A": 5.225}, "LDA": {"a_A": 3.203, "c_A": 5.179}, "gap_eV": {"r²SCAN+rVV10": 1.98, "r²SCAN": 1.97, "PBEsol": 1.52, "LDA": 1.73, "HSE06": 2.91}}, "layered hexagonal (held flat)": {"r²SCAN+rVV10": {"a_A": 3.36, "c_A": 4.724, "c_over_a": 1.406, "mean_u": 0.5, "least_and_most_buckling_of_a_column_A": [0.0, 0.0], "volume_per_cation_site_A3": 23.09, "by_element": {"Ga": {"coordination": 3.6, "bond_A": 1.951, "bader_charge_e": 1.69}, "Sr": {"coordination": 4.7, "bond_A": 2.352, "bader_charge_e": 1.41}, "Zr": {"coordination": 4.5, "bond_A": 2.109, "bader_charge_e": 2.35}, "N": {"coordination": 3.5, "bond_A": 1.957, "bader_charge_e": -1.7}}}, "r²SCAN": {"a_A": 3.36, "c_A": 4.776}, "PBEsol": {"a_A": 3.367, "c_A": 4.726}, "LDA": {"a_A": 3.338, "c_A": 4.676}, "gap_eV": {"r²SCAN+rVV10": 1.74, "r²SCAN": 1.72, "PBEsol": 1.29, "LDA": 1.53, "HSE06": 2.54}, "last_filled_and_first_empty_levels'_shifts_from_the_wurtzite_phase_eV": {"HSE06": [0.32, -0.05]}}, "rock salt": {"search": "PET-MAD relaxed 51 starts, of which 50 kept this phase, and r²SCAN+rVV10 refined 2.", "r²SCAN+rVV10": {"a_A": 4.285, "volume_per_cation_site_A3": 19.67, "by_element": {"Ga": {"coordination": 5.7, "bond_A": 2.112, "bader_charge_e": 1.72}, "Zr": {"coordination": 6.0, "bond_A": 2.201, "bader_charge_e": 2.41}, "Sr": {"coordination": 6.0, "bond_A": 2.387, "bader_charge_e": 1.42}, "N": {"coordination": 5.7, "bond_A": 2.12, "bader_charge_e": -1.74}}}, "r²SCAN": {"a_A": 4.296}, "PBEsol": {"a_A": 4.293}, "LDA": {"a_A": 4.254}, "gap_eV": {"r²SCAN+rVV10": 1.08, "r²SCAN": 1.06, "PBEsol": 0.54, "LDA": 0.58, "HSE06": 1.81}, "last_filled_and_first_empty_levels'_shifts_from_the_wurtzite_phase_eV": {"HSE06": [0.05, -1.04]}}, "zinc blende": {"search": "PET-MAD relaxed 51 starts, of which 51 kept this phase, and r²SCAN+rVV10 refined 2.", "r²SCAN+rVV10": {"a_A": 4.551, "volume_per_cation_site_A3": 23.57, "by_element": {"Ga": {"coordination": 4.0, "bond_A": 1.952, "bader_charge_e": 1.64}, "Zr": {"coordination": 4.0, "bond_A": 2.062, "bader_charge_e": 2.29}, "Sr": {"coordination": 4.0, "bond_A": 2.344, "bader_charge_e": 1.41}, "N": {"coordination": 3.9, "bond_A": 1.957, "bader_charge_e": -1.66}}}, "r²SCAN": {"a_A": 4.562}, "PBEsol": {"a_A": 4.558}, "LDA": {"a_A": 4.516}, "gap_eV": {"r²SCAN+rVV10": 1.45, "r²SCAN": 1.44, "PBEsol": 1.05, "LDA": 1.25, "HSE06": 2.33}, "last_filled_and_first_empty_levels'_shifts_from_the_wurtzite_phase_eV": {"HSE06": [0.41, -0.17]}}}, "r²SCAN+rVV10_structure_of_the_wurtzite_phase": {"cell_A": [[9.686, 0.0, 0.0], [0.0, 11.184, 0.0], [0.0, 0.0, 10.434]], "fractional_positions": {"Ga": "0.9989 0.0021 0.0009; 0.1652 0.2510 0.9972; 0.0008 0.1670 0.2500; 0.1576 0.4138 0.2469; 0.9986 0.9986 0.5001; 0.1608 0.2539 0.5000; 0.9994 0.1671 0.7491; 0.1615 0.4180 0.7500; 0.9988 0.5001 0.9986; 0.1645 0.7487 0.9997; 0.0035 0.6659 0.2521; 0.1614 0.9160 0.2477; 0.9905 0.4999 0.5042; 0.1583 0.7529 0.5016; 0.9993 0.6648 0.7496; 0.1615 0.9154 0.7586; 0.3323 0.0000 0.9991; 0.5021 0.2479 0.0070; 0.3301 0.1738 0.2456; 0.5049 0.4102 0.2465; 0.5053 0.2476 0.4943; 0.3319 0.1587 0.7554; 0.3318 0.5009 0.0115; 0.4971 0.7498 0.9941; 0.3276 0.6741 0.2487; 0.5023 0.9201 0.2452; 0.5057 0.7521 0.5047; 0.3264 0.6707 0.7482; 0.5005 0.9154 0.7570; 0.6691 0.0004 0.9992; 0.8331 0.2485 0.9986; 0.6706 0.1635 0.2503; 0.8382 0.4112 0.2517; 0.6732 0.9959 0.4996; 0.8335 0.2468 0.5005; 0.6661 0.1574 0.7462; 0.8361 0.4157 0.7512; 0.6695 0.4984 0.0037; 0.8376 0.7531 0.9962; 0.8378 0.9224 0.2521; 0.6794 0.4993 0.5036; 0.8375 0.7533 0.5040; 0.6731 0.6691 0.7506; 0.8369 0.9176 0.7503", "Sr": "0.3390 0.0092 0.4981; 0.4961 0.4101 0.7521", "Zr": "0.3273 0.4999 0.4794; 0.6672 0.6719 0.2490", "N": "0.9995 0.0039 0.1870; 0.1620 0.2518 0.1831; 0.0000 0.1648 0.4389; 0.1439 0.4159 0.4330; 0.0009 0.0019 0.6894; 0.1676 0.2503 0.6900; 0.9996 0.1672 0.9368; 0.1680 0.4187 0.9399; 0.9972 0.5015 0.1863; 0.1637 0.7490 0.1862; 0.9961 0.6626 0.4400; 0.1408 0.9050 0.4281; 0.9985 0.4986 0.6912; 0.1610 0.7531 0.6901; 0.9994 0.6655 0.9377; 0.1624 0.9150 0.9473; 0.3316 0.0024 0.1932; 0.5048 0.2447 0.1923; 0.3298 0.2104 0.4223; 0.5181 0.4168 0.4407; 0.3292 0.9917 0.7242; 0.4974 0.2119 0.6728; 0.3339 0.1695 0.9443; 0.4990 0.4178 0.9787; 0.3307 0.5011 0.2062; 0.4895 0.7531 0.1812; 0.3331 0.6816 0.4362; 0.5331 0.9005 0.4240; 0.3023 0.5155 0.6699; 0.5003 0.7479 0.6927; 0.3312 0.6646 0.9383; 0.5027 0.9163 0.9450; 0.6710 0.9996 0.1856; 0.8347 0.2482 0.1873; 0.6709 0.1618 0.4366; 0.8351 0.4112 0.4377; 0.6694 0.9915 0.6889; 0.8312 0.2486 0.6890; 0.6662 0.1665 0.9365; 0.8333 0.4151 0.9400; 0.6732 0.4955 0.1936; 0.8441 0.7565 0.1860; 0.6720 0.6649 0.4456; 0.8365 0.9162 0.4389; 0.6938 0.5129 0.6838; 0.8378 0.7537 0.6910; 0.6685 0.6668 0.9437; 0.8348 0.9181 0.9381"}}, "run_times": ["one phase's search with PET-MAD, and its r²SCAN+rVV10 relaxations in our DFT code, 6 runs (96 atoms): 116 to 407 s each on 8 vCPUs (AMD EPYC 9755, Intel Xeon).", "one route's r²SCAN+rVV10 relaxations and elastic bands in our DFT code, with starts and steps from PET-MAD (96 atoms): 660 s on 8 vCPUs (AMD EPYC 9755).", "r²SCAN+rVV10 single points in our DFT code, with a search for lower electronic states and Bader charges (96 atoms): 1,096 s on 8 vCPUs (AMD EPYC 9755).", "the phases, bands and saddle relaxed again in r²SCAN, in our DFT code, with steps from PET-MAD (96 atoms): 632 s on 8 vCPUs (AMD EPYC 9755).", "r²SCAN single points in our DFT code, with a search for lower electronic states (96 atoms): 473 s on 8 vCPUs (AMD EPYC 9755).", "the phases, bands and saddle relaxed again in PBEsol, in our DFT code, with steps from PET-MAD (96 atoms): 383 s on 8 vCPUs (AMD EPYC 9755).", "PBEsol single points in our DFT code, with a search for lower electronic states (96 atoms): 227 s on 8 vCPUs (AMD EPYC 9755).", "the phases, bands and saddle relaxed again in LDA, in our DFT code, with steps from PET-MAD (96 atoms): 411 s on 8 vCPUs (AMD EPYC 9755).", "LDA single points in our DFT code, with a search for lower electronic states (96 atoms): 166 s on 8 vCPUs (AMD EPYC 9755).", "HSE06 single points in our DFT code, with a search for lower electronic states (96 atoms): 60 s on one H100."]}